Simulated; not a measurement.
{"formula": "CsMn3O6", "space_group": "C2", "property": "magnetic ground state among collinear orders", "method": {"name": "r²SCAN+U (U = 1.7 eV on Mn)", "program": "dft", "known_error": "On oxides and halides with a U in our tests, it told rightly whether a magnet has a net moment or is an antiferromagnet in 158 of 184, missed measured ordered moments by 0.3 μB on average, and gave an order to 10 of 11 that really have none. Its competing phases and elements may have used any of our builds. Put on one zero, their energies agreed within 0.13 meV per atom in nine of ten, but about one magnetic run in fifty ended in another state."}, "notes": ["The moments are spins alone, and a site's is that within a sphere whose radius is about 0.4 of its atom's shortest bond.", "A label such as Mn1 counts that element's sites, in the structure's order.", "In our tests on oxides, the gap in r²SCAN with a U missed measured ones by 0.5 eV on average, and was about as often too wide as too narrow."], "caution": "Some of these results are doubtful; see the notes after them.", "structure": {"cell": {"a": 5.131, "b": 8.567, "c": 7.266, "beta": 102.57}, "sites": [["Cs", "2a", 0, 0, 0], ["Mn", "2b", 0, 0.1693, 0.5], ["Mn", "2b", 0, 0.5039, 0.5], ["Mn", "2b", 0, 0.8331, 0.5], ["O", "4c", 0.1765, 0.6686, 0.6478], ["O", "4c", 0.2141, 0.3374, 0.6342], ["O", "4c", 0.2135, 1, 0.6337]], "relaxed_in": "r²SCAN+U (U = 1.7 eV on Mn)", "starting_structure": "a guess, made by putting other elements into another crystal's structure, and relaxing or resizing it with learned potentials"}, "values": {"magnetic_order": "antiferromagnetic", "kind_of_order_is_decided_in_this_method": true, "net_moment_μB_per_formula_unit": 0.0, "site_moments_μB": {"Mn1": [3.36, -3.36], "Mn2": [2.62, -2.62], "Mn3": [2.62, -2.62], "O1": [0.05, -0.05]}, "list_of_orders": [{"order": "the ground state's order (spins opposed in none of the Mn2–Mn3 pairs at 2.82 Å, all of the Mn1–Mn2 pairs at 2.88 Å, all of the Mn1–Mn3 pairs at 2.89 Å, none at 2.93 Å and all of the Mn1–Mn1 pairs at 7.27 Å)", "energy_meV_per_magnetic_atom": -7.2}, {"order": "spins opposed in none of the Mn2–Mn3 pairs at 2.82 Å, all of the Mn1–Mn2 pairs at 2.88 Å, all of the Mn1–Mn3 pairs at 2.89 Å, none at 2.93 Å and none of the Mn1–Mn1 pairs at 7.27 Å", "energy_meV_per_magnetic_atom": -7.2}, {"order": "spins opposed in all of the Mn2–Mn3 pairs at 2.82 Å, all of the Mn1–Mn2 pairs at 2.88 Å, all of the Mn1–Mn3 pairs at 2.89 Å, half at 2.93 Å and none of the Mn1–Mn1 pairs at 7.27 Å", "energy_meV_per_magnetic_atom": -0.3}, {"order": "parallel spins", "energy_meV_per_magnetic_atom": 0}]}, "ground_state": {"method": "r²SCAN+U", "program": "dft", "energy_above_hull_meV_per_atom": 0}, "notes_on_the_results": {"notes": ["By their coarse meshes of k-points, the list's energies can be several meV off.", "Spins are parallel out to 2.82 Å, and opposed in all of the Mn1–Mn2 pairs at 2.87 Å and in all of the Mn1–Mn3 pairs at 2.88 Å.", "This is the lowest state found from 24 collinear starts. The list's distances and energies, per Mn, are from rougher runs with fewer k-points, on the structure relaxed from parallel spins. With the two compared states relaxed and with the full k-points, this state lies 8.0 meV per Mn below parallel spins. The list leaves out further states, from −0.2 up.", "The electrons with a U may settle in several states, and this is the lowest that a search found in this cell."]}}